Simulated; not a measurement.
{"formula": "LaFe2SnO6", "space_group": "P1", "property": "band gap", "method": {"name": "HSE06, without phonons or spin–orbit coupling, but for the values that name the coupling", "program": "dft", "known_error": "In our tests on 44 magnetic insulators of 3d metals, HSE06 missed the measured gap, mostly an edge of absorption, by 0.7 eV on average, and was usually too wide."}, "notes": ["The least direct gap is taken within one spin.", "That is with the moments along c, and is only an estimate, since a magnet's band edges may be other states in the two methods.", "Coordinates of k are in the reciprocal axes of the conventional cell.", "The remaining notes are on the crystal's structure and ground state.", "r²SCAN+U can choose the wrong magnetic order, or give one to a crystal that really has none."], "caution": "The crystal's structure or ground state is in some doubt; see the notes after the results.", "structure": {"cell": {"a": 5.412, "b": 5.415, "c": 5.744, "alpha": 116.78, "beta": 91.15, "gamma": 119.84}, "sites": [["La", "1a", 0, 0, 0], ["Fe", "1a", 0.2243, 0.4511, 0.6675], ["Fe", "1a", 0.7428, 0.4782, 0.1989], ["Sn", "1a", 0.5261, 0.0558, 0.572], ["O", "1a", 0.1273, 0.5861, 0.397], ["O", "1a", 0.3912, 0.3307, 0.8762], ["O", "1a", 0.4425, 0.2806, 0.4021], ["O", "1a", 0.5481, 0.9327, 0.8683], ["O", "1a", 0.8255, 0.967, 0.4013], ["O", "1a", 0.9435, 0.4932, 0.8649]], "relaxed_in": "r²SCAN+U (U = 2.5 eV on Fe)", "starting_structure": "a calculated one from the Alexandria database"}, "values": {"band_gap_eV": 1.74, "gap_type": "between opposite spins", "valence_top_at": "zone-boundary point k = (0, 0, 0.5)", "conduction_bottom_at": "Γ", "least_direct_gap_eV": 2.56, "least_direct_gap_at": "Γ", "band_gap_with_spin_orbit_eV": 1.74, "sizes_of_the_largest_moments_within_atomic_spheres_μB": {"Fe": 3.96}}, "ground_state": {"method": "r²SCAN+U", "program": "dft", "energy_above_hull_meV_per_atom": 86, "band_gap_eV": 1.27, "band_gap_with_spin_orbit_eV": 1.27, "magnetic_order": "ferrimagnetic"}, "notes_on_the_results": {"notes": ["The valence top is in the majority spin, and the conduction bottom in the other.", "Spin–orbit coupling doesn't change the gap in r²SCAN+U on this structure, and so is taken not to change HSE06's.", "The remaining notes are on the crystal's structure and ground state.", "The lowest calculated mixture of competing phases rests on the fitted energy of Fe, with which that metal's compounds are usually off by 0.1 eV for each of its atoms, and seldom by over 0.3. Alloys and other metal-rich compounds of Fe are left out in r²SCAN+U, and one of them might lower the mixture."]}, "run_times": {"this_property": ["HSE06 single point with band energies, 2 runs (10 atoms, 60 k-points, bands at 6 k-points, spin-polarised): 51 to 52 s each on 16 vCPUs (AMD EPYC).", "PBEsol+U single point, 2 runs (10 atoms, 3×3×3 k-mesh, spin-polarised): 10 s each on 4 vCPUs (AMD EPYC).", "PBEsol+U search for the lowest filling of the orbitals (10 atoms, 3×3×3 k-mesh, spin-polarised, light settings): 35 s on 4 vCPUs (AMD EPYC).", "Together these used 31 vCPU-minutes."]}}